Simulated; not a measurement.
{"material": "amorphous Al₆₁Ba₃₉ oxynitride with 17% N", "nominal_atomic_percent": {"Al": 27.69, "Ba": 17.71, "N": 9.28, "O": 45.32}, "how_its_cells_were_made": "The learned potential PET-MAD-S 1.6 cooled 6 melts of about 98 atoms (starting temperature 3600 to 4000 K) at 79 to 89 K/ps, with its pressure corrected to DFT's, to 45% of their starting temperature, and then to 300 K in a few ps. VASP, in r²SCAN+rVV10 without spin, then relaxed each glass's atoms and volume at 0 K. Springs kept the hot anions from pairing. So fast a quench leaves more disorder than a real glass has, and the composition may really crystallise or unmix.", "cell": "Number 6 of 6. One cell's values scatter about the glass's.", "atoms_in_the_cell": {"Al": 27, "Ba": 18, "N": 9, "O": 45}, "structure": {"method": "A learned potential's quench, last relaxed in r²SCAN+rVV10 by our DFT code.", "cubic_cell_side_angstrom": 11.736, "positions_angstrom": {"Al": [[5.75, 0.35, 3.92], [1.92, 9.98, 0.58], [9.82, 9.93, 10.26], [6.37, 7.49, 7.41], [9.7, 0.38, 0.39], [7.86, 7.55, 10.13], [4.12, 3.21, 4.21], [0.78, 6.54, 5.71], [8.25, 6.42, 1.42], [9.9, 10.59, 7.23], [7.41, 0.57, 1.45], [10.7, 7.8, 8.51], [10.52, 8.08, 5.52], [7.96, 9.4, 0.79], [6.05, 5.05, 6.57], [6.87, 10.64, 6.7], [1.04, 2.49, 0.22], [0.39, 8.48, 11.07], [9.93, 6.11, 10.25], [5.24, 10.46, 1.3], [4.52, 9.73, 6.8], [3.14, 4.45, 6.24], [10.11, 5.46, 3.98], [0.65, 0.74, 2.14], [3.41, 6.9, 7.84], [4.99, 5.48, 1.93], [3.04, 2.12, 8.99]], "Ba": [[9.52, 0.94, 4.85], [1.17, 4.87, 9.53], [5.46, 4.79, 9.68], [7.22, 0.59, 9.77], [9.76, 3.75, 0.36], [2.98, 8.9, 3.53], [9.29, 4.88, 7.23], [0.24, 0.44, 9.35], [5.37, 1.86, 6.93], [4.04, 7.54, 11.51], [4.22, 2.3, 0.57], [1.83, 1.02, 5.5], [7.1, 8.02, 4.08], [10.83, 9.19, 2.51], [7.26, 3.82, 3.61], [1.75, 4.93, 2.55], [3.87, 10.9, 9.76], [1.26, 9.56, 7.08]], "N": [[4.93, 4.19, 5.5], [11.48, 7.13, 10.09], [8.41, 6.24, 11.34], [6.16, 8.97, 6.37], [11.2, 7.1, 6.93], [1.96, 2.23, 10.46], [10.58, 9.62, 8.63], [2.36, 6.12, 6.51], [8.69, 10.97, 1.46]], "O": [[3.9, 6.75, 2.41], [4.74, 1.91, 9.59], [6.86, 3.88, 7.61], [5.43, 11.05, 7.75], [1.85, 1.97, 1.72], [10.82, 9.54, 11.64], [3.31, 10.29, 5.67], [6.7, 5.91, 2.2], [6.21, 9.12, 0.81], [10.24, 4.49, 9.69], [4.68, 5.03, 0.27], [1.4, 8.29, 0.83], [1.22, 10.85, 1.89], [11.3, 1.22, 0.67], [2.48, 3.48, 4.83], [9.42, 4.02, 4.78], [7.25, 6.33, 6.3], [3.08, 3.42, 7.74], [0.54, 8.23, 4.82], [9.8, 9.66, 5.69], [8.57, 8.11, 1.81], [9.63, 11.69, 10.42], [4.46, 1.49, 4.34], [6.91, 1.31, 2.94], [8.28, 11.22, 7.55], [11.64, 0.78, 3.68], [5.24, 10.66, 3.04], [9.57, 7.11, 4.42], [9.4, 5.37, 2.33], [0.49, 4.1, 0.45], [5.93, 0.16, 0.5], [3.65, 10.16, 0.68], [3.58, 8.7, 7.92], [6.75, 0.01, 5.33], [6.41, 7.54, 9.2], [1.55, 9.89, 10.56], [3.23, 6.32, 9.47], [8.37, 1.65, 0.4], [11.07, 0.16, 6.86], [4.55, 3.9, 2.67], [2.56, 0.64, 8.1], [9.08, 7.07, 8.9], [0.1, 5.53, 4.39], [5.03, 6.26, 7.42], [8.25, 9.21, 10.72]]}}, "density": {"method": "The volume that VASP's r²SCAN+rVV10 gave after the learned potential's quench.", "known_error": "It was 4% from the measured density (root mean square) in 45 oxide glasses and dense films.", "g_per_cm3": 4.16}, "thermal_conductivity": {"method": "Calculated by the harmonic theory of Allen and Feldman, in r²SCAN+rVV10 without spin, by our plane-wave PAW DFT code. That relaxed the cell's atoms again at its volume, to 0.003 eV/Å, and found its force constants by perturbation theory, at 500 eV and Γ. They were interpolated to 4×4×4 wavevectors, with the long-ranged forces of the Born charges. A mode's diffusivity sums its couplings to the others by the heat flux, and we gave that sum's delta function a Gaussian's standard deviation of 1.2 meV, which is four spacings of the lower half of the modes. The modes have Bose–Einstein statistics, and the structure is frozen at every temperature. Anharmonicity, the long free paths of sound waves, any electrons' heat and a film's interfaces are left out.", "known_error": "It usually reads low, and it failed its check on films. For about 55 bulk oxide glasses at room temperature, it gave a median 0.8 of the measured value, and 0.65 to 1.1 for eight in ten. About a quarter of those were measured as diffusivities, which we multiplied by our own heat capacities. For 19 oxide and nitride films the median was 0.8 too, but that range was 0.5 to 1.6, and it predicted the changes between one laboratory's films no better than assuming none. In–Zn and In–Ga–Zn oxides read 0.45 to 0.75, and no oxide of Hf or Zr could be checked. Other temperatures are nearly unchecked, and the cold values can be much lower still, as Si₃N₄'s was at 100 K.", "at_300_k_w_per_m_k": 0.597, "along_x_y_and_z_at_300_k_w_per_m_k": [0.647, 0.536, 0.607], "by_temperature_w_per_m_k": {"100 K": 0.304, "150 K": 0.416, "200 K": 0.497, "250 K": 0.555, "300 K": 0.597, "400 K": 0.65, "500 K": 0.68, "600 K": 0.698}}, "dielectric_response": {"method": "Perturbation theory in r²SCAN+rVV10 by our DFT code, on a shifted 2×2×2 mesh, with the ions' part from the harmonic modes at Γ. One soft mode can dominate that part in a cell.", "known_error": "These weren't themselves checked against measurements. In 356 oxide cells both constants were a median 2% above those of a method in VASP, whose static constant erred by about 25% against measured oxides. That one was 1.6 to 1.8 times too high for five of nine films with much La or Zr, and only 0.4 to 0.6 of the four highest measured constants, those of Nb₂O₅, SrTa₂O₆, LaLuO₃ and a bismuth borate.", "electronic_dielectric_constant": 3.18, "static_dielectric_constant": 11.4, "mean_born_charges_e": {"Al": 2.41, "Ba": 2.61, "N": -2.25, "O": -2.04}}, "run_times": ["r²SCAN+rVV10 relaxation, perturbation theory with a field and Allen–Feldman sums in our DFT code (99 atoms): 536 s on 16 vCPUs (AMD EPYC)."]}